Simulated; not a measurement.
{"formula": "Ba3Pt2ZrO9", "space_group": "P6_3/mmc", "property": "band gap", "method": {"name": "HSE06, without phonons or spin–orbit coupling, but for the values that name the coupling", "program": "dft", "known_error": "We have no test on such crystals, and in our tests on nine compounds of Pd, Pt or Ir without moments, none an oxide, fluoride or chloride, HSE06 missed the measured gap by 0.3 eV on average, either way."}, "notes": ["If this gap lies between the filled and the empty d levels of Pt, excitations within that shell can absorb light far below it.", "The change that spin–orbit coupling makes to the gap is from HSE06 made self-consistent with it.", "HSE06's band edges weren't searched for again with the coupling, so its gap with that may really be narrower."], "caution": "The crystal's structure or ground state is in some doubt; see the notes after the results.", "values": {"band_gap_eV": 3.69, "gap_type": "direct", "valence_top_at": "M", "conduction_bottom_at": "M", "least_direct_gap_eV": 3.69, "band_gap_with_spin_orbit_eV": 3.51, "gap_type_with_spin_orbit": "indirect", "least_direct_gap_with_spin_orbit_eV": 3.59}, "structure": {"cell": {"a": 5.809, "c": 14.701}, "sites": [["Ba", "2b", 0, 0, 0.25], ["Ba", "4f", "1/3", "2/3", 0.0907], ["Pt", "4f", "1/3", "2/3", 0.6575], ["Zr", "2a", 0, 0, 0], ["O", "6h", 0.516, 0.032, 0.25], ["O", "12k", 0.1686, 0.3372, 0.5805]], "relaxed_in": "r²SCAN", "starting_structure": "a guess, made by putting other elements into another crystal's structure, and relaxing or resizing it with learned potentials"}, "ground_state": {"method": "r²SCAN", "program": "dft", "energy_above_hull_meV_per_atom": 0, "band_gap_eV": 2.38, "band_gap_with_spin_orbit_eV": 2.22, "magnetic_order": "none"}, "notes_on_the_results": {"notes": ["The remaining notes are on the crystal's structure and ground state.", "The ground state's band edges weren't searched for again with spin–orbit coupling, so its gap with that may be too wide."]}, "run_times": {"this_property": ["HSE06 single point with band energies, 2 runs (30 atoms): 25 s (32 k-points, bands at 2 k-points) and 27 s (18 k-points, bands at 1 k-point) on 16 vCPUs (AMD EPYC).", "HSE06+SOC single point with band energies (30 atoms, 18 k-points, bands at 1 k-point): 98 s on 32 vCPUs (AMD EPYC).", "Together these used 66 vCPU-minutes."]}}